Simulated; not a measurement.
{"formula": "Tl2CoNp3O12", "space_group": "C2/m", "property": "refractive index and optical absorption", "method": {"name": "r²SCAN by independent particles, moved to HSE06's gap, without excitons, local fields, phonons or spin–orbit coupling", "program": "dft", "known_error": "In our test on pyrite, in which so large a shift was set by d levels, this method put the edge of absorption over 1 eV too high."}, "notes": ["Spin–orbit coupling, which is left out, splits a partly filled f shell, and may change the gap and this spectrum markedly.", "The onsets share the error of HSE06's gap. We have no test on such magnets, and in our tests on four magnetic dioxides of actinides HSE06 missed the measured gap by 0.3 eV on average.", "The remaining notes are on the crystal's structure and ground state.", "A partly filled 5f shell has several states in r²SCAN, and a calculation can end in one that is up to 0.1 eV per atom above the lowest, with another gap and another ranking of the magnetic orders. An order of the 5f electrons can distort a crystal far more here than it really does: in our tests it strained a cubic one by 3.5%.", "The ground state's moments on neptunium are the spins alone, without the orbital moments that spin–orbit coupling brings. The real moments on neptunium, and their order, may be quite different, or they may vanish.", "r²SCAN puts the filled 5f levels of neptunium too high and the empty ones too low, so the real gap may be much wider than r²SCAN's, as it was by 1.5 to 2 eV in our tests of three dioxides.", "With spin–orbit coupling a gap in r²SCAN is usually too narrow, so it needn't be nearer the real one than the gap without.", "r²SCAN can choose the wrong magnetic order, or give one to a crystal that really has none."], "caution": "Some of these results are doubtful; see the notes after them.", "values": {"refractive_index_at_long_wavelengths": 2.24, "electronic_permittivity": 5.03, "refractive_index_at_589_nm": 2.35, "refractive_index_at_589_nm_by_polarisation": {"along b": 2.3, "at 59° from c": 2.34, "at 29° from a": 2.4}, "birefringence_at_long_wavelengths": 0.095, "birefringence_at_589_nm": 0.102, "abbe_number": null, "onset_of_direct_absorption_at_1_per_μm_eV": 2.75, "onset_above_band_gap_eV": 0.06, "onset_of_direct_absorption_at_10_per_μm_eV": 3.94, "direct_absorption_at_589_nm_per_μm": 0, "efficiency_of_an_ideal_solar_cell_0.5_μm_thick_by_direct_absorption_percent": 4.3}, "structure": {"cell": {"a": 12.117, "b": 7.742, "c": 7.234, "beta": 119.72}, "sites": [["Tl", "4i", 0.3951, 0, 0.6803], ["Co", "2a", 0, 0, 0], ["Np", "2c", 0, 0, 0.5], ["Np", "4e", 0.25, 0.25, 0], ["O", "4i", 0.0511, 0, 0.2889], ["O", "4i", 0.3335, 0, 0.0562], ["O", "8j", 0.1196, 0.1747, 0.0575], ["O", "8j", 0.1315, 0.1895, 0.6673]], "relaxed_in": "r²SCAN", "starting_structure": "a calculated one from the Alexandria database"}, "ground_state": {"method": "r²SCAN", "program": "dft", "energy_above_hull_meV_per_atom": 82, "magnetic_order": "antiferromagnetic"}, "notes_on_the_results": {"notes": ["The shift to HSE06's gap, of 2.02 eV, is probably set by d or f levels. It would then be false for the other transitions, and this spectrum far from the real one.", "Every transition is moved up by 2.02 eV, which makes the least direct gap 2.70 eV, as in HSE06. That is also its band gap.", "The transition across r²SCAN's least direct gap is forbidden or nearly so: its Kane energy 2|p|²/m is under 0.01 eV. No transition at that point up to 3.0 eV higher has a mean Kane energy of 1 eV.", "Some polarisation reaches 1 per μm at 2.75 eV, but from 2.91 to 3.10 eV none does, and only at 3.50 eV do they all. The first polarisation lies at 51° from c and the last at 14° from c, 65° apart. In between, the strongest absorption falls back to 0.14 per μm, at 3.24 eV.", "Up to 10 eV, the mean ε₂, smoothed by 0.1 eV, has peaks of 5.4 at 5.2 eV and 5.9 at 8.2 eV.", "The mean index rises by 0.0944 from 656 to 486 nm, for an Abbe number of 14.3, which doesn't count, since the crystal absorbs at or near those wavelengths.", "Sunlight (AM1.5G) offers 4.0 mA/cm² above the band gap of 2.70 eV, of which a film 500 nm thick on a mirror, with no reflection at its front, absorbs 2.0. With only the radiative loss of a perfect absorber with that gap, a film's efficiency would be 4.3%. That is as uncertain as the absorption near the edge.", "The shift exceeds the gap that it corrects, so the strength of the absorption near the edge is uncertain. Where that absorption is strong, the index is uncertain too, even at long wavelengths. In a magnet one shift for all transitions is crude, and those within an ion's own shell, which colour many such crystals, are missing. With Tl and Np, spin–orbit coupling could lower the edge by anything from almost nothing to about 1.2 eV, and no value from this spectrum is corrected for that. If p, d or f levels of Tl and Np form a band edge, spin–orbit coupling mixes them, which can brighten a weak or forbidden transition, though not one that parity forbids, and can shrink the spread between polarisations. r²SCAN misplaces the f levels of Np, so the transitions from or to them are unreliable.", "A weaker band lies below the main absorption, and the onset at 1 per μm may be either's.", "If this gap lies between the filled and the empty d levels of Co, HSE06 may overstate it, since in pyrite it sets such levels over 1 eV farther apart than GW does (Zhang and Jiang, 2021, Front. Chem. 9, 747972). The onsets would then be too high, and the index too low.", "The remaining notes are on the crystal's structure and ground state.", "The crystal's relaxation began in space group R-3m with 18 atoms in the primitive cell, and didn't keep that symmetry.", "Against the structure on which the magnetic orders were first compared, the lowest one's relaxation shifts atoms by up to 0.34 Å.", "The ground state's band edges weren't searched for again with spin–orbit coupling, so its gap with that may be too wide."]}, "run_times": {"this_property": ["HSE06 single point with band energies, 2 runs (36 atoms, 12 k-points, bands at 7 k-points, spin-polarised): 11 to 12 min each on 32 vCPUs (Intel Xeon).", "PBEsol+U single point, 2 runs (36 atoms, 4 k-points, spin-polarised): 38 s each on 4 vCPUs (Intel Xeon).", "PBEsol+U search for the lowest filling of the orbitals (36 atoms, 4 k-points, spin-polarised, light settings): 2.5 min on 4 vCPUs (Intel Xeon).", "r²SCAN single point with independent-particle optics, 2 runs (36 atoms, 75 k-points, spin-polarised): 1.7 min (1 k-point for the optics, 130 empty bands) and 65 min (202 empty bands, k·p interpolation between the k-points) on 16 vCPUs (Intel Xeon).", "Together these used 30 vCPU-hours."]}}